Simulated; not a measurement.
{"formula": "Ca3Mg2Ag7", "space_group": "R-3m", "property": "electric field gradients and quadrupole couplings", "method": {"name": "r²SCAN", "program": "dft", "known_error": "In our tests on 74 crystals, 83 quadrupole couplings of various elements lay typically 10% from the measured ones, and within 25% four times in five, though small ones can be far off."}, "notes": ["The gradients are for atoms at rest. Vzz is the tensor's principal value of largest size. A coupling is the size of eQVzz/h, for the isotope's tabulated quadrupole moment Q (Stone, IAEA, INDC(NDS)-0833, 2021). A site's number counts its element's sites in the structure's order."], "caution": "Some of these results are doubtful; see the notes after them.", "structure": {"cell": {"a": 5.775, "c": 27.171}, "sites": [["Ca", "3a", 0, 0, 0], ["Ca", "6c", 0, 0, 0.1397], ["Mg", "6c", 0, 0, 0.3332], ["Ag", "3b", 0, 0, 0.5], ["Ag", "18h", 0.165, 0.835, 0.2501]], "relaxed_in": "r²SCAN", "starting_structure": "a calculated one from the Alexandria database"}, "values": {"sites": {"Ca1": {"Vzz_1e21_V_per_m2": 0.96, "asymmetry": 0.0, "isotope": "43Ca", "quadrupole_coupling_size_MHz": 0.95, "highest_NQR_line_MHz": 0.204}, "Ca2": {"Vzz_1e21_V_per_m2": 0.15, "asymmetry": 0.0, "isotope": "43Ca", "quadrupole_coupling_size_MHz": 0.152, "highest_NQR_line_MHz": 0.033}, "Mg": {"Vzz_1e21_V_per_m2": -0.82, "asymmetry": 0.0, "Vzz_axis": "along c", "isotope": "25Mg", "quadrupole_coupling_size_MHz": 3.95, "highest_NQR_line_MHz": 1.19}, "Ag1": {"Vzz_1e21_V_per_m2": -7.41, "asymmetry": 0.0}, "Ag2": {"Vzz_1e21_V_per_m2": -6.28, "asymmetry": 0.13}}}, "ground_state": {"method": "r²SCAN", "program": "dft", "energy_above_hull_meV_per_atom": 28, "magnetic_order": "none"}, "notes_on_the_results": {"notes": ["At Ca1, Ca2, Ag1 and Ag2, a coarser mesh of k-points may change the gradient by up to a quarter, or by 0.04 × 10²¹ V/m² where it is small."]}, "run_times": {"this_property": ["r²SCAN single point with electric field gradients (12 atoms, 864 k-points): 13 s on 16 vCPUs (AMD EPYC).", "r²SCAN single point with electric field gradients (12 atoms, 392 k-points): 24 s on 4 vCPUs (AMD EPYC).", "Together these used 5.1 vCPU-minutes."]}}